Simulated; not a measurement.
{"formula": "Sc4AgInGa2", "space_group": "R-3m", "property": "relaxed structure and formation energy", "method": {"name": "r²SCAN", "program": "dft", "known_error": "On alloys and other crystals with few anions or none in our tests, it missed measured formation enthalpies by 0.05 eV per atom and volumes by 1.5% on average. Its competing phases and elements may have used any of our builds. Put on one zero, their energies agreed within 0.13 meV per atom in nine of ten, but about one magnetic run in fifty ended in another state."}, "notes": ["A learned potential took the relaxation's first steps, and DFT finished it. No distortion of lower symmetry was looked for, except any that an order of spins or orbitals brings, so the crystal may be unstable against one.", "The hull is built from a list of measured and predicted phases of these elements, in the same method. Most of those were relaxed by a learned potential and then loosely by DFT, which in a few left the potential's cell as it was.", "In our tests the cohesive energies of 22 transition metals missed by 0.4 eV per atom on average, and a compound carries its elements' errors in proportion.", "The states at the Fermi level are averaged over about 0.1 eV.", "A label such as Sc1 counts that element's sites, in the structure's order.", "The formation energy is relative to hcp Sc (ferromagnetic in r²SCAN, unlike the real metal; the moments lower that metal by about 40 meV per Sc atom), fcc Ag, tetragonal In and α-Ga.", "Our list of phases has no other structure of this formula, so none was compared."], "values": {"formation_energy_eV_per_atom": -0.511, "energy_above_hull_meV_per_atom": 54, "cohesive_energy_eV_per_atom": 3.89, "band_gap_eV": 0.0, "states_at_fermi_level_per_eV_per_atom": 0.72, "unenhanced_sommerfeld_coefficient_mJ_per_K2_per_mol_of_atoms": 1.7, "density_g_per_cm3": 5.63, "volume_Å3_per_atom": 20.0, "magnetic_order": "none", "dimensions_of_bonding": 3, "is_polar": false, "nearest_neighbours_Å": {"Sc–Ga": 2.87, "Sc–Ag": 2.91, "Sc–In": 2.98}, "neighbours": {"Sc1": "1 Ag at 2.91 Å, 4 Ga (3 at 2.95 and 1 at 3.09 Å), 3 In at 2.98 Å and 6 Sc (3 at 3.41 and 3 at 3.50 Å)", "Sc2": "4 Ga (1 at 2.87 and 3 at 2.96 Å), 3 Ag at 2.94 Å, 1 In at 3.02 Å and 6 Sc (3 at 3.36 and 3 at 3.41 Å)", "Ag": "8 Sc (2 at 2.91 and 6 at 2.94 Å) and 6 Ga at 3.39 Å", "In": "8 Sc (6 at 2.98 and 2 at 3.02 Å) and 6 Ga at 3.45 Å", "Ga": "8 Sc at 2.87 to 3.09 Å, 3 Ag at 3.39 Å and 3 In at 3.45 Å"}, "lowest_mixture_of_other_formulas": [{"formula": "Sc3Ga2", "space_group": "I4/mcm", "share_of_atoms": 0.312, "formation_energy_eV_per_atom": -0.643, "structure_is_from": "the Materials Project"}, {"formula": "ScGa", "space_group": "Cmcm", "share_of_atoms": 0.25, "formation_energy_eV_per_atom": -0.683, "structure_is_from": "the Materials Project"}, {"formula": "ScIn", "space_group": "P4/mmm", "share_of_atoms": 0.25, "formation_energy_eV_per_atom": -0.556, "structure_is_from": "the Materials Project"}, {"formula": "ScAg2", "space_group": "I4/mmm", "share_of_atoms": 0.188, "formation_energy_eV_per_atom": -0.292, "structure_is_from": "the Materials Project"}], "energy_above_that_mixture_meV_per_atom": 54}, "structure": {"cell": {"a": 4.828, "c": 23.777}, "sites": [["Sc", "6c", 0, 0, 0.1223], ["Sc", "6c", 0, 0, 0.3729], ["Ag", "3a", 0, 0, 0], ["In", "3b", 0, 0, 0.5], ["Ga", "6c", 0, 0, 0.2522]], "relaxed_in": "r²SCAN", "before_relaxation": {"source": "a calculated one from the Alexandria database", "space_group": "R-3m", "cell": {"a": 4.85, "c": 23.871}, "sites": [["Sc", "6c", 0, 0, 0.1223], ["Sc", "6c", 0, 0, 0.373], ["Ag", "3a", 0, 0, 0], ["In", "3b", 0, 0, 0.5], ["Ga", "6c", 0, 0, 0.252]]}}, "notes_on_the_results": {"notes": ["No lower state came from starting with parallel or opposed spins. The first, coarse run had moments, which died in the relaxation."]}, "run_times": {"relaxation_and_ground_state": ["The learned potential PET-MAD, first guess at the structure, which DFT may not use (8 atoms): 15 s on 4 vCPUs (AMD EPYC).", "r²SCAN single point, 9 runs (8 atoms): from 8 s (64 k-points, spin-polarised) to 19 s (242 k-points, spin-polarised, light settings) on 4 vCPUs (AMD EPYC), summing to 2.2 min.", "r²SCAN single point, 2 runs (16 atoms, 121 k-points, spin-polarised, light settings): 11 to 12 s each on 16 vCPUs (AMD EPYC).", "r²SCAN relaxation, 2 runs (8 atoms, 256 k-points, spin-polarised, 5 steps): 14 to 18 s each on 16 vCPUs (AMD EPYC).", "r²SCAN single point with band energies (8 atoms, 256 k-points, bands at 154 k-points): 7 s on 16 vCPUs (AMD EPYC).", "Together these used 26 vCPU-minutes."]}}